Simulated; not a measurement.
{"formula": "Zr3Ru5B2", "space_group": "P4/mbm", "property": "plasma frequency and Fermi velocity", "method": {"name": "r²SCAN", "program": "The DFT code and BoltzTraP2 26.3.1", "known_error": "In our tests on 28 metals, its plasma frequencies missed the measured ones by 13% in the median and were mostly too high, most of all in the magnets Fe and FeSn, at 1.7 and 2.6 times the measured."}, "notes": ["BoltzTraP2 interpolated the bands from 3245 irreducible k-points. The sums over the Fermi surface are at 300 K, without spin–orbit coupling. The plasma frequency is Drude's, unscreened. All electrons are taken to have one mean free path λ, which isn't calculated. Correlations that make electrons heavier are left out."], "structure": {"cell": {"a": 9.499, "c": 3.128}, "sites": [["Zr", "2a", 0, 0, 0], ["Zr", "4g", 0.1748, 0.6748, 0], ["Ru", "2c", 0, 0.5, 0.5], ["Ru", "8j", 0.0728, 0.2211, 0.5], ["B", "4g", 0.3783, 0.8783, 0]], "relaxed_in": "r²SCAN", "starting_structure": "a calculated one from the Alexandria database"}, "values": {"plasma_frequency_eV": 3.46, "rms_fermi_velocity_1e5_m_per_s": 3.56, "resistivity_times_mean_free_path_1e-16_ohm_m2": 15.9, "lowest_plasma_frequency_eV": 3.32, "highest_plasma_frequency_eV": 3.74, "resistivity_times_mean_free_path_along_best_axis_1e-16_ohm_m2": 13.0, "resistivity_times_mean_free_path_along_worst_axis_1e-16_ohm_m2": 18.0}, "ground_state": {"method": "r²SCAN", "program": "dft", "energy_above_hull_meV_per_atom": 0, "magnetic_order": "none"}, "notes_on_the_results": {"notes": ["The plasma frequency is 3.32 eV in the ab plane and 3.74 along c, with a root mean square of 3.46. On their own k-mesh, these sums have 0.51 states per eV and atom at the Fermi level.", "The resistivity times λ is 18.0 × 10⁻¹⁶ Ω m² in the ab plane and 13.0 along c, with a harmonic mean of 15.9."]}, "run_times": {"this_property": ["r²SCAN single point with band energies, 16 runs (20 atoms, 162 k-points): from 12 s (bands at 42 k-points) to 1.9 min (bands at 320 k-points) on 16 vCPUs, summing to 15 min.", "BoltzTraP2, band interpolation and Boltzmann transport, 5 runs (20 atoms): from 2 s (12 bands, 42 irreducible k-points) to 15 s (12 bands, 1,280 irreducible k-points) on 4 vCPUs (AMD EPYC), summing to 26 s.", "BoltzTraP2, band interpolation and Boltzmann transport (20 atoms, 12 bands, 3,245 irreducible k-points): 51 s on 32 vCPUs (AMD EPYC).", "Together these used 4.4 vCPU-hours."]}}